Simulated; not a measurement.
{"formula": "TiPt3", "space_group": "P6_3/mmc", "property": "plasma frequency and Fermi velocity", "method": {"name": "r²SCAN", "program": "The DFT code and BoltzTraP2 26.3.1", "known_error": "In our tests on 28 metals, its plasma frequencies missed the measured ones by 13% in the median and were mostly too high, most of all in the magnets Fe and FeSn, at 1.7 and 2.6 times the measured."}, "notes": ["BoltzTraP2 interpolated the bands from 1188 irreducible k-points. The sums over the Fermi surface are at 300 K, without spin–orbit coupling. The plasma frequency is Drude's, unscreened. All electrons are taken to have one mean free path λ, which isn't calculated. Correlations that make electrons heavier are left out."], "structure": {"cell": {"a": 5.551, "c": 9.039}, "sites": [["Ti", "2a", 0, 0, 0], ["Ti", "2c", "1/3", "2/3", 0.25], ["Pt", "6g", 0.5, 0, 0], ["Pt", "6h", 0.8332, 0.6664, 0.25]], "relaxed_in": "r²SCAN", "starting_structure": "a calculated one from the Materials Project"}, "values": {"plasma_frequency_eV": 1.55, "rms_fermi_velocity_1e5_m_per_s": 2.74, "resistivity_times_mean_free_path_1e-16_ohm_m2": 72.1, "lowest_plasma_frequency_eV": 1.37, "highest_plasma_frequency_eV": 1.84, "resistivity_times_mean_free_path_along_best_axis_1e-16_ohm_m2": 50.1, "resistivity_times_mean_free_path_along_worst_axis_1e-16_ohm_m2": 92.3}, "ground_state": {"method": "r²SCAN", "program": "dft", "energy_above_hull_meV_per_atom": 0, "magnetic_order": "none"}, "notes_on_the_results": {"notes": ["The plasma frequency is 1.37 eV in the ab plane and 1.84 along c, with a root mean square of 1.55.", "The resistivity times λ is 92.3 × 10⁻¹⁶ Ω m² in the ab plane and 50.1 along c, with a harmonic mean of 72.1."]}, "run_times": {"this_property": ["r²SCAN single point with band energies, 10 runs (16 atoms, 245 k-points): from 7 s (bands at 36 k-points) to 75 s (bands at 594 k-points) on 16 vCPUs, summing to 7.5 min.", "BoltzTraP2, band interpolation and Boltzmann transport, 5 runs (16 atoms): from 4 s (16 bands, 36 irreducible k-points) to 26 s (18 bands, 1,188 irreducible k-points) on 4 vCPUs (AMD EPYC), summing to 49 s.", "Together these used 2.0 vCPU-hours."]}}